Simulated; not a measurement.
{"title": "H(g) + Cl* → HCl(g), at a surface C atom on otherwise H-covered diamond(111)", "sort": "abstraction by a radical", "process": "epitaxy on diamond from the vapour, or its doping, pretreatment or contamination", "equation": "H(g) + Cl* → HCl(g)", "surface": "H-covered diamond(111): unreconstructed. Each dangling bond bears H, except at the reacting site. The site is two neighbouring top atoms (C and C), of which the first bears Cl and the second H. The step takes place at the first of those two atoms. In the equation, * marks a group on the surface.", "molecules": ["atomic hydrogen"], "series": [{"series": "abstraction by a radical, as the reaction changes (crystal: diamond; face: (111); cover of the other sites: H; other atom's group: H; at a surface C atom)", "what_changes": "the reaction", "here": "H(g) + Cl* → HCl(g)"}, {"series": "abstraction by a radical, as the face changes (reaction: H(g) + Cl* → HCl(g); crystal: diamond; cover of the other sites: H; other atom's group: H; at a surface C atom)", "what_changes": "the face", "here": "(111)"}], "method": {"slab": "The slab has 6 atomic layers, and was built at the bulk's r²SCAN+rVV10 lattice constants. Its lowest two layers are held, as is the underside's ending of H. The top's reconstruction and cover were chosen, and weren't tested against others. For this record DFT relaxed all but the 48 held atoms of the slab's 128 (C₉₆H₃₁Cl), in a periodic cell of 10.06 by 10.06 Å at 120° (0.88 nm²) that is 22.5 Å high.", "dft": "Plane-wave PAW DFT in our DFT code, with a cutoff of 510 eV (around which the plane waves fade out), a 2×2 mesh of k-points shifted from Γ by 0.5 and 0.5 of a step, Gaussian smearing of 0.02 eV and a dipole correction. Each gas is one molecule in a box, at the same cutoff. Structures were converged on r²SCAN+rVV10's own forces, to 0.03 eV/Å unless a doubt says otherwise, by our optimiser, in which a learned potential only chooses the next point. Each energy is then a single point with a search for lower electronic states, magnetic ones included. The values in HSE06-D3(BJ), rev-vdW-DF2, RPBE and ωB97M-V are such single points on r²SCAN+rVV10's structures, and not those methods' own minima or saddles. RPBE has no dispersion term, so can put a state that dispersion binds, as it does a large adsorbed molecule, far too high.", "search": "Paths were searched with the potential PET-MAD (PET-MAD-S 1.6, learned from r²SCAN without spin), with D3(BJ) added. From 1 choice of reacting atoms it relaxed 80 poses with the bonds half made, tried to climb from 2 of them to saddles, and drove the bonds from 10 other starts, and found 10 paths, repeats included. One of the lowest paths was then tried in DFT. A lower path, or another reaction altogether, may exist. Any barrier between the gas and the path's start wasn't searched for in DFT.", "clusters": "A value “on a cluster” is the slab's in ωB97M-V, plus the named method's less ωB97M-V's on C4H10Cl, which is cut from each structure around the reacting atoms, with H on its 9 cut bonds. A gas is its own cluster. Those runs are our DFT code's, all-electron and scalar-relativistic, with the functionals in x2c-TZVPPall with added diffuse functions, and with no counterpoise correction. CCSD(T) is on restricted Hartree–Fock orbitals, with a frozen core and frozen natural orbitals, in x2c-TZVPPall, and MP2 adds the step to x2c-QZVPPall with diffuse functions, without extrapolating. Whatever the cluster leaves out, such as most of a molecule's binding by dispersion, stays the hybrid's. As a test of the cut, the change from r²SCAN+rVV10 to ωB97M-V in the reaction energy differs by 0.07 eV between cluster and slab, or 9% of that value.", "zero_point_terms": "They are harmonic, from the vibrations of 6 atoms at and around the reacting bonds, with all the others held. Each is for r²SCAN+rVV10's own states, and needn't suit a method whose value is between others."}, "known_errors": ["This sort of step missed our check against measurements. Against 3 measured activation energies for an H atom to take hydrogen from silicon or diamond, with zero-point terms added and the lowest of our mechanisms for each, r²SCAN+rVV10 was off by 0.15 eV on average (131% of their mean size), and too low in each. Most of that error is diamond's, as silicon has almost no barrier.", "In 94 random steps of this kind, a second search with two to four times the tries found a path more than 0.1 eV lower, or one with no barrier, in 6, where barriers averaged 1.0 eV. Six slower ones hadn't ended, and neither search can find a mechanism that wasn't among its routes.", "On our structures, mostly of non-metals, VASP's single points repeated 133 of r²SCAN+rVV10's barriers to 0.008 eV on average (1% of their mean size), and 159 reaction energies to 0.012 eV (1%). A finer k-mesh moved such values by under 0.01 eV on average (under 1%), and by 0.17 eV at most.", "Energies are electronic ones, extrapolated to no smearing, with no zero-point, thermal or entropy terms and no spin–orbit coupling. They hold for this slab and coverage, and the slab's size wasn't varied for this case."], "reacting_bonds": {"site_and_mechanism": "the radical bonds to the Cl atom", "bonds_to_form": ["H129–Cl128"], "bonds_to_break": ["C6–Cl128"]}, "outcome": "No barrier was found along this path. DFT followed it downhill to the reacted state. It starts 0.05 eV below the reactants apart, with the gas's nearest atom 2.6 Å from one of the surface's. That took a rough scan of the bonds' lengths out of a shallow minimum, which rose by no more than 0.01 eV. The path's largest rise is from the path's end to the products apart.", "values": [{"quantity": "barrier from the path's start to its end", "definition": "No saddle was found, in r²SCAN+rVV10. The other methods didn't test that.", "eV": {"r²SCAN+rVV10": 0.0}}, {"quantity": "largest rise", "definition": "Each method's own largest rise from one state to a later one, between the reactants and the products, among the states that it calculated. In r²SCAN+rVV10 it's from the path's end to the products apart.", "eV": {"r²SCAN+rVV10": 0.19, "CCSD(T) on a cluster": 0.21, "HSE06-D3(BJ)": 0.19, "rev-vdW-DF2": 0.19, "RPBE": 0.04, "ωB97M-V": 0.21}, "agreement": "The slab's 4 methods with dispersion span 0.02 eV, or 11% of r²SCAN+rVV10's value.", "zero_point_term_to_add_eV": {"r²SCAN+rVV10": -0.03}}, {"quantity": "adsorption energy", "definition": "The energy of the path's start less that of the reactants apart. It's negative where the gas binds, before it reacts. Only places near the reacting sites were searched.", "eV": {"r²SCAN+rVV10": -0.05, "CCSD(T) on a cluster": 0.01, "HSE06-D3(BJ)": 0.0, "rev-vdW-DF2": -0.05, "RPBE": 0.04, "ωB97M-V": 0.06}, "agreement": "The slab's 4 methods with dispersion disagree on the sign, and span 0.11 eV. RPBE, without dispersion, has the opposite sign to r²SCAN+rVV10.", "zero_point_term_to_add_eV": {"r²SCAN+rVV10": 0.01}}, {"quantity": "reaction energy", "definition": "The energy of the products apart less that of the reactants apart. It's negative where the step releases energy. The surface after was relaxed from this path's end, and may not be in its lowest form.", "eV": {"r²SCAN+rVV10": -0.87, "CCSD(T) on a cluster": -0.66, "HSE06-D3(BJ)": -0.75, "rev-vdW-DF2": -0.85, "RPBE": -1.34, "ωB97M-V": -0.65}, "agreement": "The slab's 4 methods with dispersion agree on the sign, and span 0.22 eV, or 25% of r²SCAN+rVV10's value. RPBE, without dispersion, has the same sign as r²SCAN+rVV10.", "zero_point_term_to_add_eV": {"r²SCAN+rVV10": 0.13}}, {"quantity": "reaction energy before anything leaves", "definition": "The energy of the path's end less that of the reactants apart.", "eV": {"r²SCAN+rVV10": -1.06, "CCSD(T) on a cluster": -0.87, "HSE06-D3(BJ)": -0.94, "rev-vdW-DF2": -1.04, "RPBE": -1.25, "ωB97M-V": -0.86}, "agreement": "The slab's 4 methods with dispersion agree on the sign, and span 0.20 eV, or 19% of r²SCAN+rVV10's value. RPBE, without dispersion, has the same sign as r²SCAN+rVV10.", "zero_point_term_to_add_eV": {"r²SCAN+rVV10": 0.16}}, {"quantity": "desorption energy of what leaves", "definition": "The energy of the products apart less that of the path's end. It includes the surface's relaxation afterwards, and no barrier to it was searched for.", "eV": {"r²SCAN+rVV10": 0.19, "CCSD(T) on a cluster": 0.21, "HSE06-D3(BJ)": 0.19, "rev-vdW-DF2": 0.19, "RPBE": -0.09, "ωB97M-V": 0.21}, "agreement": "The slab's 4 methods with dispersion agree on the sign, and span 0.02 eV, or 11% of r²SCAN+rVV10's value. RPBE, without dispersion, has the opposite sign to r²SCAN+rVV10.", "zero_point_term_to_add_eV": {"r²SCAN+rVV10": -0.03}}], "states": {"about": "All of these are r²SCAN+rVV10's, unless a key names another method. An atom's number is its place in the cell, and a bonded neighbour is any atom within about 1.3 times the sum of the covalent radii, which at a saddle can be a mere contact. Energies count from the surface before the step, with any arriving gas far away. Stiff vibrations are the harmonic ones above 1300 cm⁻¹, of the atoms around the reacting bonds alone. Atoms' moments are Hirshfeld's. A slab's gap and edges are those of the whole thin slab at its k-points, surface states and underside included, so they aren't the material's own. Those points omit Γ, so they can overstate even the slab's gap, and serve only to compare states. Where a molecule has no bound empty level, its LUMO is a state of its box. The dipole is the whole cell's, and is positive where its positive end is on top.", "in_order": [{"state": "the surface before the step", "is": "a minimum", "lengths_Å": {"C6–Cl128": 1.87}, "bonded_neighbours_Å": {"C6": "C23 1.53, C22 1.53, C18 1.53, Cl128 1.87", "Cl128": "C6 1.87"}, "bader_charges_e": {"C6": 0.08, "Cl128": -0.35}, "gap_eV": {"r²SCAN+rVV10": 3.43, "HSE06-D3(BJ)": 3.83}, "band_edges_from_the_vacuum_eV": {"r²SCAN+rVV10": {"highest_filled": -4.43, "lowest_empty": -1.0}, "HSE06-D3(BJ)": {"highest_filled": -4.88, "lowest_empty": -1.05}}, "dipole_e_Å": -0.28}, {"state": "the arriving gas", "is": "an atom of H", "bonded_neighbours_Å": {"H129": "none"}, "bader_charges_e": {"H129": 0.0}, "moments_muB": {"molecule": 1.0, "H129": 1.0}}, {"state": "the path's start", "is": "a minimum", "energy_eV": -0.05, "lengths_Å": {"H129–Cl128": 2.56, "C6–Cl128": 1.88}, "bonded_neighbours_Å": {"C6": "C23 1.53, C22 1.53, C18 1.53, Cl128 1.88", "Cl128": "C6 1.88", "H129": "none"}, "bader_charges_e": {"C6": 0.08, "Cl128": -0.35, "H129": 0.0}, "moments_muB": {"cell": 1.0, "H129": 0.91}, "gap_eV": {"r²SCAN+rVV10": 1.75, "HSE06-D3(BJ)": 3.2}, "dipole_e_Å": -0.32}, {"state": "the path's end", "is": "a minimum", "energy_eV": -1.06, "lengths_Å": {"H129–Cl128": 1.29, "C6–Cl128": 3.15}, "stiff_vibrations_per_cm": [2871], "bonded_neighbours_Å": {"C6": "C23 1.50, C18 1.50, C22 1.50", "Cl128": "H129 1.29", "H129": "Cl128 1.29"}, "bader_charges_e": {"C6": -0.09, "Cl128": -0.3, "H129": 0.27}, "moments_muB": {"cell": 1.0, "C6": 0.56}, "gap_eV": {"r²SCAN+rVV10": 2.13, "HSE06-D3(BJ)": 2.82}, "dipole_e_Å": 0.06}, {"state": "the surface after the step", "is": "a minimum", "bonded_neighbours_Å": {"C6": "C23 1.50, C22 1.50, C18 1.50"}, "bader_charges_e": {"C6": -0.09}, "moments_muB": {"cell": 1.0, "C6": 0.59}, "gap_eV": {"r²SCAN+rVV10": 2.29, "HSE06-D3(BJ)": 3.02}, "band_edges_from_the_vacuum_eV": {"r²SCAN+rVV10": {"highest_filled": -4.1, "lowest_empty": -1.81}, "HSE06-D3(BJ)": {"highest_filled": -4.49, "lowest_empty": -1.48}}, "dipole_e_Å": -0.12}, {"state": "the leaving gas", "is": "a molecule of HCl", "lengths_Å": {"H129–Cl128": 1.28}, "stiff_vibrations_per_cm": [2970], "bonded_neighbours_Å": {"Cl128": "H129 1.28", "H129": "Cl128 1.28"}, "bader_charges_e": {"Cl128": -0.29, "H129": 0.29}, "homo_lumo_gap_eV": {"r²SCAN+rVV10": 7.77, "HSE06-D3(BJ)": 8.28}}]}, "structures": {"about": "Positions in Å of the reacting groups and the atoms that hold them, with the vacuum along +z. The slab is periodic in its plane, so two bonded atoms may be printed a cell apart. The minima and saddles are r²SCAN+rVV10's.", "the path's start": "C6 2.52 2.90 11.67; C18 2.52 1.45 11.21; C22 1.25 3.63 11.21; C23 3.78 3.63 11.21; Cl128 2.52 2.91 13.56; H129 2.96 3.40 16.03", "the path's end": "C6 2.52 2.90 11.58; C18 2.52 1.45 11.21; C22 1.26 3.63 11.21; C23 3.77 3.63 11.21; Cl128 2.51 2.91 14.73; H129 2.51 2.91 16.01"}, "run_times": ["relaxations with the learned potential PET-MAD and D3(BJ) (128 atoms): 35 s on 8 vCPUs (Intel Xeon).", "search for the step's paths with the learned potential PET-MAD and D3(BJ) (129 atoms): 1,166 s on 16 vCPUs (AMD EPYC).", "r²SCAN+rVV10 relaxation in our DFT code, with the learned potential PET-MAD choosing the steps, 2 runs (127 to 128 atoms): 61 to 221 s each on 16 vCPUs (Intel Xeon, Intel Xeon 6975P-C).", "r²SCAN+rVV10 single point in our DFT code, with a search for lower electronic states, 4 runs (127 to 129 atoms): 56 to 167 s each on 16 vCPUs (AMD EPYC, Intel Xeon).", "r²SCAN+rVV10 relaxation of a molecule in our DFT code, with the learned potential PET-MAD choosing the steps, 2 runs (1 to 2 atoms): 19 to 35 s each on 8 vCPUs (AMD EPYC, Intel Xeon).", "r²SCAN+rVV10 single point of a molecule in our DFT code, with a search for lower electronic states, 2 runs (1 to 2 atoms): 24 to 34 s each on 8 vCPUs (AMD EPYC, Intel Xeon).", "r²SCAN+rVV10 search for saddles and their ends in our DFT code, with the learned potential PET-MAD choosing the steps (129 atoms): 617 s on 16 vCPUs (Intel Xeon).", "rev-vdW-DF2 single point of a molecule in our DFT code, with a search for lower electronic states, 2 runs (1 to 2 atoms): 10 to 30 s each on 8 vCPUs (AMD EPYC, Intel Xeon).", "RPBE single point of a molecule in our DFT code, with a search for lower electronic states, 2 runs (1 to 2 atoms): 7 to 15 s each on 8 vCPUs (AMD EPYC, Intel Xeon).", "HSE06-D3(BJ) single point of a molecule in our DFT code, with a search for lower electronic states, 2 runs (1 to 2 atoms): 8 to 25 s each on 8 vCPUs (AMD EPYC, Intel Xeon).", "ωB97M-V single point of a molecule in our DFT code, with a search for lower electronic states, 2 runs (1 to 2 atoms): 18 to 60 s each on 8 vCPUs (AMD EPYC, Intel Xeon).", "rev-vdW-DF2 single point in our DFT code, with a search for lower electronic states (128 atoms): 55 s on 16 vCPUs (Intel Xeon).", "RPBE single point in our DFT code, with a search for lower electronic states (128 atoms): 30 s on 16 vCPUs (AMD EPYC).", "HSE06-D3(BJ) single point in our DFT code, with a search for lower electronic states (128 atoms): 278 s on 16 vCPUs (AMD EPYC).", "ωB97M-V single point in our DFT code, with a search for lower electronic states (128 atoms): 746 s on 16 vCPUs (AMD EPYC).", "rev-vdW-DF2 single points on 3 structures in our DFT code, with a search for lower electronic states (129 atoms): 166 s on 16 vCPUs (AMD EPYC).", "RPBE single points on 3 structures in our DFT code, with a search for lower electronic states (129 atoms): 133 s on 16 vCPUs (AMD EPYC).", "HSE06-D3(BJ) single points on 3 structures in our DFT code, with a search for lower electronic states (129 atoms): 768 s on 16 vCPUs (AMD EPYC).", "ωB97M-V single points on 3 structures in our DFT code, with a search for lower electronic states (129 atoms): 15,942 s on 16 vCPUs (AMD EPYC 9755).", "r²SCAN+rVV10 force constants by finite differences in our DFT code, 4 runs (127 to 129 atoms): 233 to 1,196 s each on 16 vCPUs (AMD EPYC, Intel Xeon).", "r²SCAN+rVV10 force constants by finite differences in our DFT code, 2 runs (1 to 2 atoms): 24 to 45 s each on 8 vCPUs (AMD EPYC, Intel Xeon).", "single points of a molecule or a capped cluster in HSE06-D3(BJ), ωB97M-V, r²SCAN+rVV10, in a triple-zeta basis, in our DFT code, 6 runs (1 to 15 atoms): 3 to 29 s each on 8 vCPUs (AMD EPYC, Intel Xeon).", "CCSD(T) of a molecule or a capped cluster in a triple-zeta basis, with MP2 in a quadruple-zeta one, in our DFT code, 6 runs (1 to 15 atoms): 2 to 538 s each on 8 vCPUs (AMD EPYC, Intel Xeon)."]}